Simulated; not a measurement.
{"formula": "Y2Zn2Sn", "space_group": "Cmmm", "property": "Bader charges", "method": {"name": "r²SCAN, with Bader's analysis of the density", "program": "our DFT code", "known_error": "In our tests on over 100 crystals, our DFT code's and VASP's mean charges of an element differed by 0.01 e in the median, and by about 0.3 e at most, in perchlorates, where our DFT code's match a calculation with all the electrons."}, "notes": ["A Bader charge is not an oxidation state: in a salt it's usually smaller, and in an alloy it also counts how the atoms share the space.", "Our own script averages the atoms' charges, and gives any maximum of the density on a bond between two like atoms of a non-metal or metalloid to those atoms.", "Electrons between the atoms, as in an electride, count as an atom's unless the density has a maximum there.", "The values leave out spin–orbit coupling."], "values": {"mean_charges_e": {"Y": 1.54, "Zn": -0.89, "Sn": -1.29}, "mean_basin_volumes_Å3": {"Y": 17.2, "Zn": 21.4, "Sn": 34.6}}, "structure": {"cell": {"a": 4.403, "b": 13.856, "c": 3.661}, "sites": [["Y", "4i", 0, 0.126, 0], ["Zn", "4j", 0, 0.2956, 0.5], ["Sn", "2c", 0.5, 0, 0.5]], "relaxed_in": "r²SCAN", "starting_structure": "a calculated one from the Alexandria database"}, "ground_state": {"method": "r²SCAN", "program": "our DFT code", "energy_above_hull_meV_per_atom": 59, "magnetic_order": "none"}, "run_times": {"this_property": ["Our DFT code, r²SCAN single point with Bader charges (5 atoms, 792 k-points): 18 s on 4 vCPUs (AMD EPYC)."]}}